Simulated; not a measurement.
{"formula": "Ti2Pd2Cu2InAl", "space_group": "P-4m2", "property": "orbital make-up of the electronic states", "method": {"name": "r²SCAN, with Löwdin's projections of the states", "program": "our DFT code", "known_error": "In our tests on 61 crystals, our DFT code and VASP agreed within 0.05 eV on a centre and 1 point on a share nine times in ten, but another choice of orbitals often changes a share by 10 to 60% of itself, and typically moves a centre by 0.1 eV, or by 0.3 for an early metal's d and 0.7 for a metal's p."}, "notes": ["Our DFT code projects the states on free atoms' orbitals, made orthogonal by Löwdin's method, and our own script averages over energy, so counts and shares are approximate.", "A shell's centre is the mean energy of the middle 80% of its filled states, over all its element's atoms, and its marks are the means around their 10% and 90% points. Its count includes its share of the bonds, so a formally empty shell has one too.", "Energies are from the Fermi level, and states are counted down to −12 eV, or −17 for Ti 3d, In 5s, In 5p and Al 3p. A shell may have gaps between its marks, so its centre is a mean and needn't be a level. Weight in a distant band can pull a mark far out, and the centre too.", "Densities of states are of both spins, and are converged to about 5%, except beside narrow peaks and in dips. Those at the Fermi level are averaged over about 0.1 eV, so beside a steep edge they take in its tail.", "The rest of the states lies in shells that aren't named, such as most elements' outer s, or in no orbital, as between the atoms. Most metals' empty p shells aren't projected on, so their neighbours' counts and shares take in part of that weight.", "These states are calculated without spin–orbit coupling, which would split In 5p."], "values": {"filled_shells": {"Ti 3d": {"electrons_per_atom": 2.9, "centre_eV": -1.97, "lower_mark_eV": -5.1, "upper_mark_eV": -0.2}, "Pd 4d": {"electrons_per_atom": 9.2, "centre_eV": -3.92, "lower_mark_eV": -5.2, "upper_mark_eV": -2.3}, "Cu 3d": {"electrons_per_atom": 9.7, "centre_eV": -3.34, "lower_mark_eV": -4.3, "upper_mark_eV": -2.4}, "In 5s": {"electrons_per_atom": 1.2, "centre_eV": -6.58, "lower_mark_eV": -8.5, "upper_mark_eV": -2.2}, "In 5p": {"electrons_per_atom": 2.7, "centre_eV": -3.14, "lower_mark_eV": -6.0, "upper_mark_eV": -0.7}, "Al 3p": {"electrons_per_atom": 2.7, "centre_eV": -3.27, "lower_mark_eV": -6.0, "upper_mark_eV": -0.6}}, "states_at_the_fermi_level_per_eV_per_atom": 0.49, "mean_states_per_eV_per_atom_in_ranges_from_the_fermi_level": {"−1.5 to 0 eV": 0.62, "−0.3 to 0 eV": 0.65, "0 to 0.3 eV": 0.31, "0 to 1.5 eV": 0.87}, "shares_at_the_fermi_level_percent": {"Ti 3d": 61, "Pd 4d": 9, "Cu 3d": 8, "Al 3p": 8, "In 5p": 5, "the rest": 8}, "states_at_the_fermi_level_per_eV_per_atom_of_its_element": {"Ti 3d": 1.21, "Pd 4d": 0.19, "Cu 3d": 0.16, "In 5s": 0.013, "In 5p": 0.19, "Al 3p": 0.31}}, "structure": {"cell": {"a": 4.351, "c": 6.323}, "sites": [["Ti", "1a", 0, 0, 0], ["Ti", "1c", 0.5, 0.5, 0.5], ["Pd", "2g", 0, 0.5, 0.2703], ["Cu", "2g", 0, 0.5, 0.7329], ["In", "1b", 0.5, 0.5, 0], ["Al", "1d", 0, 0, 0.5]], "relaxed_in": "r²SCAN", "starting_structure": "a calculated one from the Open Quantum Materials Database"}, "ground_state": {"method": "r²SCAN", "program": "our DFT code", "energy_above_hull_meV_per_atom": 2, "magnetic_order": "none"}, "notes_on_the_results": {"notes": ["Within 1.5 eV of the Fermi level the density of states, per eV and atom and averaged over about 0.1 eV, is highest (1.90) at +1.10 eV. It stays above half of that from +0.88 to +1.48 eV. Within 1.5 eV of the Fermi level it is lowest (0.24) at +0.25 eV."]}, "run_times": {"this_property": ["Our DFT code, r²SCAN single point with density of states (8 atoms, 384 k-points, 2,475-point k-mesh for the density of states): 26 s on 16 vCPUs (AMD EPYC)."]}}